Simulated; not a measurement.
{"step": "N(CH3)2* + NH3* → HN(CH3)2* + NH2*", "face": "Mo(321)", "about": "Part of a network of reactions for the thermal atomic layer deposition of Mo on itself. The slab was cut from the crystal at rev-vdW-DF2's lattice (a = 3.149 Å), and is 8.2 Å thick, with its lowest 45% of atoms held. It has narrow (110) terraces, between close-packed steps. In rev-vdW-DF2's tests of this slab with Cl, CO and an adatom, a finer k-mesh than the energies' moved an energy of adsorption by up to 0.02 eV (0.9%), a wider cell (where the site was the same) by 0.010 eV (0.5%), and more held layers by 0.007 eV (0.4%), where the percentages are of those energies' mean size.", "method": "Plane-wave PAW DFT in our DFT code. rev-vdW-DF2 made the structures and vibrations, from starts that learned potentials proposed, and r²SCAN+rVV10, optB88-vdW and RPBE are single points on those structures. optB88-vdW is close kin to rev-vdW-DF2, so their agreement shows little, and RPBE has no dispersion, so it binds large fragments too weakly. A star marks what is adsorbed. Each fragment is alone in its cell on a clean face, where a film that grows is crowded and rough. Energies are electronic, with no zero-point energy unless they say so. The slab is Mo66, with its lowest 30 atoms held, in a cell of 1.11 nm² by 25 Å, with a dipole correction. Its k-mesh is 2×2 shifted for structures and 3×3 for energies, which are extrapolated from a Gaussian smearing of 0.2 eV. Each energy had a search for lower electronic states. rev-vdW-DF2's also tested for a magnet, and the other methods have spin only where it found one. Wavenumbers are with the slab held still, so by the reduced mass the stretch of a bond to one of its atoms is too low, by up to about half where that atom is much the lighter. Reactants and products are each at their lowest found, and apart, from runs that aren't among those timed here. Atoms count as bonded within 1.22 times the sum of their covalent radii plus 0.1 Å, and hollows of different stacking aren't told apart.", "search": "The learned potential PET-MAD began 18 scans and 40 guesses with the bonds half made, and refined the lowest, which it also tried at 24 other places. Another learned potential climbed from 32 copies of the lowest tops. DFT tried 3 of the lowest paths, and a lower one may exist. Moves between sites and conformers are taken to be faster than the step. One calculator jumped between all these structures, which is the likely cause of any warning on its trajectory's energy.", "known_errors": ["Against 15 barriers of small molecules on Ru, Rh, Ir and NiAl, derived from measurements (three are those of functionals that match molecular beams, one of them RPBE), the mean absolute error was 0.41 eV (46% of the mean size) in rev-vdW-DF2, 0.50 (55%) in r²SCAN+rVV10, 0.35 (39%) in optB88-vdW and 0.16 (18%) in RPBE. On average rev-vdW-DF2 put the 7 from the gas 0.56 eV (77%) too low, the 5 splittings on the surface 0.29 eV (31%) too low and the 3 recombinations 0.28 eV (22%) too high. In rev-vdW-DF2, 29 differences between them of over 0.2 eV (0.87 on average) were 58% off, and 86% had the right sign. So rev-vdW-DF2 missed our pass mark (0.2 eV and 25%, with differences under 50% off and 85% right in sign). RPBE met it. Trends between faces are barely tested. No measured case had a halogen, a precursor or a large ligand, or was on Mo or a silicide.", "A random 162 steps were searched again on PET-MAD alone, about three times as hard and from another seed. In rev-vdW-DF2 its top was over 0.1 eV lower (about 14% of a typical barrier) in 24, and that much higher in 11. Only 10 of the lower ones were converged saddles that lead to the products, and those were at most 0.5 eV lower.", "As a test of the program alone, VASP made r²SCAN+rVV10 single points on the same structures for 1099 steps of smaller fragments without spin. Its barriers differed from our DFT code's by a mean 0.004 eV (0.6% of their mean size), and by at most 0.03."], "outcome": "The top is a saddle that was converged on DFT's forces, with a negative curvature along its mode. DFT relaxations from its two sides gave the structures before and after it. Those could stop at 0.05 eV/Å, so either may be a shelf and no true minimum.", "top_above_the_reactants_eV": {"rev-vdW-DF2": 0.88, "r²SCAN+rVV10": 0.83, "optB88-vdW": 0.92, "RPBE": 0.99, "range": "0.16 eV, 18% of their mean size (0.09 eV without RPBE)"}, "reaction_energy_eV": {"rev-vdW-DF2": -0.09, "r²SCAN+rVV10": -0.13, "optB88-vdW": -0.1, "RPBE": -0.14, "range": "0.05 eV, 43% of their mean size (0.04 eV without RPBE)", "signs": "agree"}, "rates": {"about": "By transition-state theory, at kT/h over the highest in free energy of the top and the two sides, with no tunnelling, diffusion or count of equivalent paths. Where two fragments meet, a constant is per site, and is to be multiplied by both coverages. The adsorbate's atoms vibrate harmonically on a rigid slab, with imaginary modes and those under 50 cm⁻¹ raised to that, which understates the entropy of what is loosely bound.", "°C": [200, 300, 400], "forward": {"rev-vdW-DF2_zero_point_change_to_the_top_eV": -0.11, "rev-vdW-DF2_prefactor_over_the_top_at_300_°C_per_s": "6.3e+11", "log10_rate_constant_per_s": {"rev-vdW-DF2": [3.7, 5.1, 6.1], "r²SCAN+rVV10": [4.2, 5.5, 6.4], "optB88-vdW": [3.2, 4.7, 5.8], "RPBE": [2.5, 4.1, 5.2], "range": [1.7, 1.4, 1.2], "range_without_RPBE": [1.0, 0.8, 0.6]}}, "backward": {"rev-vdW-DF2_zero_point_change_to_the_top_eV": -0.15, "rev-vdW-DF2_prefactor_over_the_top_at_300_°C_per_s": "1.9e+12", "log10_rate_constant_per_s": {"rev-vdW-DF2": [3.5, 5.0, 6.2], "r²SCAN+rVV10": [3.6, 5.1, 6.2], "optB88-vdW": [3.0, 4.6, 5.8], "RPBE": [1.7, 3.6, 4.9], "range": [1.9, 1.5, 1.3], "range_without_RPBE": [0.6, 0.5, 0.4]}}}, "in_rev-vdW-DF2": {"apart": {"N(CH3)2*": "N to 2 Mo", "NH3*": "N to 1 Mo", "HN(CH3)2*": "N to 1 Mo", "NH2*": "N to 2 Mo"}, "along_the_path": {"before": {"eV_against_the_top_on_the_structures_mesh": -0.81, "parting_N10–H11_Å": 1.02, "forming_N5–H11_Å": 3.31, "bonded": "N to 2 Mo; N to 1 Mo"}, "top": {"eV_against_the_top_on_the_structures_mesh": 0.0, "parting_N10–H11_Å": 1.35, "forming_N5–H11_Å": 1.37, "bonded": "N to 2 Mo (×2); H to 1 Mo"}, "after": {"eV_against_the_top_on_the_structures_mesh": -0.91, "parting_N10–H11_Å": 3.58, "forming_N5–H11_Å": 1.03, "bonded": "N to 1 Mo; N to 2 Mo"}}, "at_the_top": {"bonds_to_the_slab_Å": {"N5–Mo(s)": [2.31, 2.33], "N10–Mo(s)": [2.29, 2.34], "H11–Mo(s)": [2.01]}, "own_bonds_Å": {"C1–N5": 1.48, "N5–C6": 1.49, "N10–H11": 1.35}, "bader_charge_e": -0.56, "bader_charges_e": {"C1": 0.28, "N5": -1.11, "C6": 0.27, "N10": -1.2}, "work_function_eV": {"clean": 4.45, "with_it": 3.44}, "d_band_centre_of_the_bonded_atoms_when_clean_eV": -0.15, "largest_move_of_a_slab_atom_Å": 0.14, "wavenumbers_cm-1": "1308i 63 92 121 153 180 194 224 229 297 383 461 466 536 706 754 868 1001 1066 1095 1119 1192 1379 1404 1419 1428 1434 1447 1463 1471 1652 2876 2879 2951 2958 3005 3008 3316 3409", "structure_Å": "C1 0.00 0.00 2.90; H2 -0.41 -0.91 2.44; H3 0.50 -0.27 3.85; H4 -0.83 0.69 3.13; N5 0.97 0.64 1.97; C6 1.60 1.82 2.62; H7 0.85 2.60 2.83; H8 2.37 2.24 1.95; H9 2.07 1.52 3.58; N10 2.98 -1.19 1.92; H11 2.00 -0.27 2.05; H12 3.80 -0.71 2.29; H13 2.70 -1.92 2.59; Mo(s) -0.14 1.42 0.10; Mo(s) 1.78 -0.43 0.06; Mo(s) 3.75 -2.30 0.07"}}, "run_times": ["a search for a fragment's poses with the learned potential PET-MAD (75 atoms): 341 s on 16 vCPUs (AMD EPYC).", "a search for a step's saddles with the learned potential PET-MAD (79 atoms): 299 s on 16 vCPUs (AMD EPYC).", "rev-vdW-DF2 search for a saddle and its ends in our DFT code, with the learned potential PET-MAD choosing the steps, 2 runs (79 atoms): 453 to 827 s each on 16 vCPUs (AMD EPYC).", "rev-vdW-DF2 relaxation of a slab in our DFT code (66 atoms): 29 s on 16 vCPUs (AMD EPYC).", "rev-vdW-DF2 single point on a slab in our DFT code, with a search for lower electronic states, 3 runs (66 to 79 atoms): 16 to 371 s each on 16 vCPUs (AMD EPYC).", "r²SCAN+rVV10 single point on a slab in our DFT code, with a search for lower electronic states, 2 runs (66 to 79 atoms): 117 to 195 s each on 16 vCPUs (AMD EPYC).", "optB88-vdW single point on a slab in our DFT code, with a search for lower electronic states, 2 runs (66 to 79 atoms): 36 to 62 s each on 16 vCPUs (AMD EPYC).", "RPBE single point on a slab in our DFT code, with a search for lower electronic states, 2 runs (66 to 79 atoms): 34 to 73 s each on 16 vCPUs (AMD EPYC, Intel Xeon).", "searches for saddles and their ends with a learned potential, and not DFT (79 atoms): 30 s on one shared H100.", "rev-vdW-DF2 force constants of an adsorbate by finite differences in our DFT code, 3 runs (79 atoms): 390 to 653 s each on 16 vCPUs (AMD EPYC, Intel Xeon)."]}